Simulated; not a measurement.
{"formula": "InGaP2", "space_group": "I-42d", "property": "surface energy and band edges", "of": {"face": "(1 1 0)", "termination": "P, with InGa at 0.11 Å beneath it as cut"}, "method": {"name": "r²SCAN on a slab, with HSE06 for the band edges that are marked so", "program": "dft", "known_error": "In our tests on ten faces, ionisation energies were on average 0.4 eV off in HSE06 and 0.8 in r²SCAN, and up to 1.1 and 1.7 too low (MgO), and seven faces' affinities 0.3 and 0.4 eV off on average, and up to 0.9 and 1.2; the surface energy is untested."}, "notes": ["The band edges are the crystal's own, and leave out the face's states in the gap.", "The cut breaks 4.4 Ga–P (2.37 Å) and 4.4 In–P (2.55 Å) bonds per nm², for the two new faces together.", "The slab is bare and stoichiometric. A learned potential (PET-OMat) chose its cut and starting positions, from which r²SCAN relaxed it, with its middle held. A reconstruction may have been missed.", "The remaining notes are on the crystal's structure and ground state.", "The gap in r²SCAN is typically 20 to 30% too narrow, by our tests."], "caution": "The crystal's structure or ground state is in some doubt; see the notes after the results.", "values": {"surface_energy_J_per_m2": 0.79, "ionisation_energy_eV": 5.44, "electron_affinity_eV": 3.84, "ionisation_energy_hse06_eV": 5.66, "electron_affinity_hse06_eV": 3.69, "gap_at_face_eV": 1.49, "empty_surface_states_below_conduction_bottom_eV": 0.1, "tensile_surface_stress_averaged_over_directions_N_per_m": 0.5, "outer_atoms_move_out_from_slab_middle_A": {"P": 0.2}}, "structure": {"cell": {"a": 5.69, "c": 11.279}, "sites": [["In", "4a", 0, 0, 0], ["Ga", "4b", 0, 0, 0.5], ["P", "8d", 0.2771, 0.25, 0.125]], "relaxed_in": "r²SCAN", "starting_structure": "a calculated one from the Alexandria database", "slab": {"atoms": 40, "thickness_A": 20.1, "surface_cell": {"a": 6.93, "b": 6.93, "gamma": 109.0}}}, "ground_state": {"method": "r²SCAN", "program": "dft", "energy_above_hull_meV_per_atom": 12, "magnetic_order": "none"}, "notes_on_the_results": {"notes": ["The remaining notes are on the crystal's structure and ground state.", "Learned potentials relaxed some other structures of this formula and put them higher, and DFT didn't calculate them, so one may still be lower."]}, "run_times": {"this_property": ["The learned potential PET-OMat, first guess at the structure, which DFT may not use (8 atoms): 7 s on 4 vCPUs (AMD EPYC).", "The learned potential PET-OMat, screening and relaxations of candidate slabs, 4 runs (at most 128 atoms): from 57 s (1 face) to 6.8 min (13 faces) on 16 vCPUs (AMD EPYC), summing to 10 min.", "r²SCAN relaxation in a fixed cell, 6 runs (cell with vacuum): from 16 s (24 atoms, 9 k-points, 5 steps) to 44 s (64 atoms, 6 k-points, 6 steps) on 16 vCPUs, summing to 3.2 min.", "r²SCAN single point, 8 runs: from 8 s (8 atoms, 54 k-points) to 32 s (48 atoms, 4 k-points, cell with vacuum) on 4 vCPUs (AMD EPYC), summing to 2.9 min.", "r²SCAN single point, 10 runs: from 17 s (40 atoms, 9 k-points, cell with vacuum) to 2.2 min (64 atoms, 49 k-points, cell with vacuum) on 16 vCPUs (AMD EPYC), summing to 7.1 min.", "r²SCAN single point with band energies, 3 runs (cell with vacuum): from 41 s (40 atoms, 9 k-points, bands at 20 k-points) to 1.7 min (64 atoms, 8 k-points, bands at 18 k-points) on 16 vCPUs (AMD EPYC), summing to 3.7 min.", "r²SCAN single point with band energies (8 atoms, 75 k-points, bands at 1 k-point): 6 s on 4 vCPUs (AMD EPYC).", "HSE06 single point with band energies (8 atoms, 75 k-points, bands at 3 k-points): 14 s on 16 vCPUs (AMD EPYC).", "HSE06 single point, 3 runs (cell with vacuum): from 92 s (24 atoms, 4 k-points) to 18 min (48 atoms, 4 k-points) on 16 vCPUs (AMD EPYC), summing to 32 min.", "Together these used 15 vCPU-hours.", "These runs were for 4 cuts of its faces together."]}}